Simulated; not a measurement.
{"formula": "Ta2Ga5", "space_group": "P4/mbm", "property": "plasma frequency and Fermi velocity", "method": {"name": "r²SCAN", "program": "The DFT code and BoltzTraP2 26.3.1", "known_error": "In our tests on 28 metals, its plasma frequencies missed the measured ones by 13% in the median and were mostly too high, most of all in the magnets Fe and FeSn, at 1.7 and 2.6 times the measured."}, "notes": ["BoltzTraP2 interpolated the bands from 240 irreducible k-points. The sums over the Fermi surface are at 300 K, without spin–orbit coupling. The plasma frequency is Drude's, unscreened. All electrons are taken to have one mean free path λ, which isn't calculated. Correlations that make electrons heavier are left out."], "structure": {"cell": {"a": 9.226, "c": 2.783}, "sites": [["Ta", "4g", 0.1807, 0.6807, 0], ["Ga", "2c", 0, 0.5, 0.5], ["Ga", "8j", 0.0599, 0.2084, 0.5]], "relaxed_in": "r²SCAN", "starting_structure": "a calculated one, made by putting other elements into a structure from the Materials Project or the Crystallography Open Database and relaxing it with the learned potential PET-OMat"}, "values": {"plasma_frequency_eV": 3.47, "rms_fermi_velocity_1e5_m_per_s": 4.82, "resistivity_times_mean_free_path_1e-16_ohm_m2": 20.7, "lowest_plasma_frequency_eV": 3.37, "highest_plasma_frequency_eV": 3.67, "resistivity_times_mean_free_path_along_best_axis_1e-16_ohm_m2": 20.5, "resistivity_times_mean_free_path_along_worst_axis_1e-16_ohm_m2": 20.9}, "ground_state": {"method": "r²SCAN", "program": "dft", "energy_above_hull_meV_per_atom": 11, "magnetic_order": "none"}, "notes_on_the_results": {"notes": ["The plasma frequency is 3.37 eV in the ab plane and 3.67 along c, with a root mean square of 3.47. On their own k-mesh, these sums have 0.34 states per eV and atom at the Fermi level.", "The resistivity times λ is 20.5 × 10⁻¹⁶ Ω m² in the ab plane and 20.9 along c, with a harmonic mean of 20.7."]}, "run_times": {"this_property": ["r²SCAN single point with band energies, 5 runs (14 atoms, 180 k-points): from 10 s (bands at 50 k-points) to 25 s (bands at 320 k-points) on 16 vCPUs (AMD EPYC), summing to 84 s.", "BoltzTraP2, band interpolation and Boltzmann transport, 3 runs (14 atoms): from 2 s (5 bands, 50 irreducible k-points) to 4 s (6 bands, 102 irreducible k-points) on 4 vCPUs (Intel Xeon), summing to 9 s.", "Together these used 23 vCPU-minutes."]}}